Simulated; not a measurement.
{"material": "Cd₀.₇₅Mg₀.₂₅S₀.₅₆₂₅Te₀.₄₃₇₅/Al₀.₃₁₂₅Ga₀.₆₈₇₅Sb on GaSb(110)", "family": "junctions between semiconductors of different families", "design": {"substrate": "GaSb", "face": "110", "first": "Cd0.75Mg0.25S0.5625Te0.4375", "second": "Al0.3125Ga0.6875Sb"}, "method": "VASP, version 6.6.1. Each layer is strained to the substrate's lattice and relaxed in r²SCAN+rVV10, an alloy as one quasirandom cell of 32 atoms. Its band edges are HSE06's, plus the shift that spin–orbit coupling gives the valence edge at Γ in r²SCAN. An alloy's conduction edge is the centre of its lowest valley, by our own unfolding of the cell's states. A cubic alloy's valence edge comes from the centre of its cell's three top levels, which our own code splits again by the standard three-band formula, with the parent crystals' calculated splitting under that strain and the cell's own strength of spin–orbit coupling. A superlattice of the two, of 24 to 128 atoms and relaxed in r²SCAN, lines them up by the electrostatic potential at its inner atoms. Our own optimiser moves the atoms, and a step whose electrons don't converge is discarded and repeated with another algorithm.", "check_against_measurements": {"summary": "Against 14 measured junctions between families, the barrier for holes missed by 0.38 eV on average and by up to 0.75. Ten have germanium or its tin alloy as one side, six of them from one laboratory, and all ten steps came out too large in size. Only two join a III–V to a II–VI, and both came out about 0.2 eV too small. The other two, with silicon and copper chloride, came out 0.6 eV too small, and silicon-rich layers were left out of these rules after that was seen. Ten were measured on (001), where the offset depends on the interface's make-up, and all were calculated on (110). Barriers for electrons missed by 0.34 on average, their changes were no better than predicting none, and the gaps weren't scored.", "properties": {"barrier for holes": {"bar": "missed, with values 0.38 eV off on average against a bar of 0.34, though its error in a change is 0.17 where predicting no change has 0.49", "least_change_taken_as_resolved": "0.65 eV"}}, "failed": {"barrier for electrons": "an error in a change of 0.34 eV, against a bar of 0.17 and 0.33 for predicting no change"}}, "no_result": "The superlattice's relaxation did not settle.", "run_times": ["r²SCAN+rVV10 relaxation of a strained layer in VASP, 2 runs (32 atoms): 1,128 to 5,055 s each on 16 vCPUs (AMD EPYC).", "r²SCAN and HSE06 levels of a strained layer in VASP, 2 runs (32 atoms): 1,696 to 1,924 s each on 16 vCPUs (AMD EPYC).", "r²SCAN levels of a strained layer, without and with spin–orbit coupling, in VASP, 2 runs (32 atoms): 658 to 914 s each on 16 vCPUs (AMD EPYC).", "r²SCAN relaxation of the superlattice in VASP (128 atoms): 7,016 s on 60 vCPUs (AMD EPYC)."]}